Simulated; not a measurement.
{"formula": "RbSmGeSe4", "space_group": "P2_12_12_1", "property": "electric field gradients and quadrupole couplings", "method": {"name": "r²SCAN+rVV10", "program": "our DFT code", "known_error": "In our tests on 74 crystals, 83 quadrupole couplings of various elements lay typically 10% from the measured ones, and within 25% four times in five, though small ones can be far off."}, "notes": ["The gradients are for atoms at rest. Vzz is the tensor's principal value of largest size. A coupling is the size of eQVzz/h, for the isotope's tabulated quadrupole moment Q (Stone, IAEA, INDC(NDS)-0833, 2021). A site's number counts its element's sites in the structure's order.", "Any hyperfine field from the 4f moments of Sm is left out.", "The remaining notes are on the crystal's structure and ground state.", "Sm is calculated as trivalent, with its 4f electrons held in the core, so their moment and levels are left out. Its PAW file is pslibrary's, regenerated with an added f projector that was set by agreement with VASP.", "Sm's empty 4f level may really lie below the conduction band, and narrow the gap.", "The gap in r²SCAN+rVV10 is usually too narrow, unless a real 4f level lies inside it."], "caution": "Some of these results are doubtful; see the notes after them.", "structure": {"cell": {"a": 6.738, "b": 7.019, "c": 17.62}, "sites": [["Rb", "4a", 0.0159, 0.0067, 0.4695], ["Sm", "4a", 0.2075, 0.0185, 0.7251], ["Ge", "4a", 0.2107, 0.5159, 0.3379], ["Se", "4a", 0.0547, 0.2411, 0.8601], ["Se", "4a", 0.061, 0.0159, 0.0812], ["Se", "4a", 0.096, 0.7606, 0.8535], ["Se", "4a", 0.1029, 0.5781, 0.2135]], "relaxed_in": "r²SCAN+rVV10", "starting_structure": "a measured one from the Crystallography Open Database"}, "values": {"sites": {"Rb": {"Vzz_1e21_V_per_m2": 2.96, "asymmetry": 0.28, "Vzz_axis": "at 79° to its shortest bond (to Se)", "isotope": "87Rb", "quadrupole_coupling_size_MHz": 9.55, "highest_NQR_line_MHz": 4.84}, "Sm": {"Vzz_1e21_V_per_m2": null}, "Ge": {"Vzz_1e21_V_per_m2": -2.2, "asymmetry": 0.85, "isotope": "73Ge", "quadrupole_coupling_size_MHz": 10.4, "highest_NQR_line_MHz": 1.63}, "Se1": {"Vzz_1e21_V_per_m2": 29.0, "asymmetry": 0.11}, "Se2": {"Vzz_1e21_V_per_m2": 34.3, "asymmetry": 0.22}, "Se3": {"Vzz_1e21_V_per_m2": 30.8, "asymmetry": 0.07}, "Se4": {"Vzz_1e21_V_per_m2": 29.1, "asymmetry": 0.24}}}, "ground_state": {"method": "r²SCAN+rVV10", "program": "our DFT code", "energy_above_hull_meV_per_atom": 0, "magnetic_order_without_4f_moments": "none"}, "notes_on_the_results": {"notes": ["In 10²¹ V/m², Vzz comes out as −6.56 (asymmetry 0.38) at Sm. That isn't given as a value, since the 4f electrons are frozen as a round shell, which leaves out their own gradient.", "Where the asymmetry is near 1, Vzz's sign and axis say little."]}, "run_times": {"this_property": ["Our DFT code, r²SCAN+rVV10 single point with electric field gradients (28 atoms, 60 k-points): 46 s on 16 vCPUs (AMD EPYC)."]}}